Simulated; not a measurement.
{"formula": "Sr2ZnN2", "space_group": "I4/mmm", "property": "point defect", "of": {"defect": "C on N's site"}, "method": {"name": "r²SCAN supercell at one k-point, searched from several starting structures in PBEsol, corrected for its size, and set against HSE06's band edges", "program": "VASP 6.6.1, with our DFT code for the band edges and the permittivity, and pydefect 0.10.1 for the correction", "known_error": "Twenty-four acceptors' levels were 0.26 eV from measured ones on average, and mostly too deep; formation energies were 0.5 eV off for Schottky and Frenkel pairs, nearly all in halides, and a like calculation of neutral oxygen vacancies was 0.8 eV off."}, "notes": ["Charges from +1 to −1 were calculated, in a supercell of 60 atoms whose images lie 10.9 Å apart. There, at one mean-value k-point, away from Γ, VASP relaxed eight defect structures with PBEsol, and then, with r²SCAN, the best at each charge that the defect held. A relaxation stops, often at its first step in the second functional, once it is predicted to gain under 4 meV more in the first or 8 meV in the second, and that gain is counted. One that runs out of steps may have up to 50 meV left. The size correction (after Kumagai and Oba) uses a static permittivity of 15.4.", "N₂ is taken as no richer than at 1000 K and 1 bar, and all else is at 0 K.", "Each charge's spin was chosen at a k-point that splits degenerate levels, and in PBEsol unless another came close there, so a higher one may be the true one. Only the nearest neighbours are listed, so longer bonds may be left out.", "The remaining notes are on the crystal's structure and ground state.", "The gap in r²SCAN is typically 20 to 30% too narrow, by our tests."], "caution": "Some of these results are doubtful; see the notes after them.", "values": {"host_band_gap_eV": 1.67, "stable_charges": [1, 0, -1], "further_charges_may_be_stable": true, "transition_levels": [{"charges": "+1/0", "above_valence_band_eV": null, "below_conduction_band_eV": null}, {"charges": "0/-1", "above_valence_band_eV": 1.11, "below_conduction_band_eV": 0.57}], "formation_energy_with_fermi_level_at_valence_band_top_eV": {"+1": null, "0": 2.77, "-1": 3.88}, "formation_energy_with_fermi_level_in_mid_gap_eV": 2.77, "growth_for_these_energies": {"favours_the_defect": "most", "chemical_potentials_from_elements_at_0_K_eV": {"C": -0.91, "N": -1.33}, "in_equilibrium_with": ["solid Sr₂N from the Materials Project", "solid SrZn₅ from the Materials Project", "solid SrCN₂ from the Materials Project"]}, "unpaired_electrons": {"+1": 2, "0": 1, "-1": 0}, "capture_of_a_carrier": {"charge_before": -1, "captures": "hole", "zero_phonon_line_eV": 1.11, "relaxation_energy_eV": 0.37, "mean_phonon_energy_meV": 49, "huang_rhys_factor": 7.6, "classical_barrier_to_nonradiative_capture_eV": 0.37, "emission_peak_if_radiative_eV": 0.74, "emission_width_at_300_K_eV": 0.37}}, "structure": {"cell": {"a": 3.853, "c": 12.773}, "sites": [["Sr", "4e", 0, 0, 0.3415], ["Zn", "2a", 0, 0, 0], ["N", "4e", 0, 0, 0.1425]], "relaxed_in": "r²SCAN", "starting_structure": "a measured one from the Crystallography Open Database"}, "ground_state": {"method": "r²SCAN", "program": "our DFT code", "energy_above_hull_meV_per_atom": 0, "magnetic_order": "none"}, "notes_on_the_results": {"notes": ["Aligned by the mean electrostatic potential, HSE06's valence-band top lies 0.50 eV below r²SCAN's, and its conduction-band bottom 0.04 eV above r²SCAN's, whose gap is 1.13 eV with the supercell's settings. Unless it is said below, a deep level stays put while those edges move, so its depth changes by that edge's shift.", "It isn't clear whether one of its orbitals shifts with a band edge from r²SCAN to HSE06, which leaves its donor level (between 1.05 and 1.56 eV below the conduction-band bottom) unsettled.", "At a charge of −1, it has 1 Zn at 1.84 Å and 2 Sr at 2.68 to 2.75 Å, where N had 1 Zn at 1.82 Å and 2 Sr at 2.54 to 2.73 Å. At a charge of 0, with one unpaired electron and 58% of the atoms' spin on one C, it has 1 Zn at 1.87 Å and 3 Sr at 2.69 to 2.78 Å, where N had 1 Zn at 1.82 Å and 3 Sr at 2.54 to 2.73 Å. At a charge of +1, with two unpaired electrons and 48% of the atoms' spin on one C, it has 1 Zn at 1.88 Å and 1 Sr at 2.71 Å, where N had 1 Zn at 1.82 Å and 1 Sr at 2.54 Å.", "At a charge of −1 the defect can capture a hole from the valence-band top, which frees 1.11 eV. The atoms then move, by 1.6 amu^½ Å in mass-weighted distance, and give 0.37 eV to phonons, so the emission peaks at 0.74 eV. Of that relaxation, 0.21 eV is the correction for the cell's size, mostly for the ions' polarisation beyond it. The motion and its forces are only those within the cell. By the forces that set off that motion, the phonons' mean energy is 49 meV, and so the Huang–Rhys factor is 7.6. That makes the band 0.32 eV wide at half its height in the cold, and 0.37 eV at 300 K. The two states' parabolas cross 0.37 eV up, which is the classical barrier to capture without light. Any error in HSE06's gap passes into these energies. Stiff modes rule the phonons' mean energy, so the Huang–Rhys factor is a lower bound. In our tests in GaN, this method's emission peaks were 0.15 to 0.9 eV too low.", "These numbers aren't settled, and are only for information. With the Fermi level at the valence-band top, the formation energy came out at 2.15 eV at a charge of +1. Counted from the valence-band top, the runs put the level (+1/0) at 0.62 eV."]}, "run_times": {"this_property": ["Our DFT code, r²SCAN single point (5 atoms, 100 k-points): 5 s on 4 vCPUs (AMD EPYC).", "Our DFT code, HSE06 single point with band energies (5 atoms, 147 k-points, bands at 3 k-points): 39 s on 16 vCPUs (AMD EPYC).", "Our DFT code, r²SCAN single point with band energies (5 atoms, 243 k-points, bands at 4 k-points): 7 s on 4 vCPUs (AMD EPYC).", "Our DFT code, r²SCAN DFPT Γ-point phonons, permittivity and Born charges with their ground state (5 atoms, 243 k-points, further k-points of its own for the field's response): 18 s on 16 vCPUs (AMD EPYC).", "pydefect, finite-size charge corrections, 15 runs: 2 to 3 s each on 4 vCPUs, summing to 37 s.", "Its runs, timed or not, include those on the perfect crystal, and any on an element, but not those behind its hull of competing phases."]}}